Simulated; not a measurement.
{"formula": "Li2PbO3", "space_group": "C2/c", "property": "dielectric response", "method": {"name": "r²SCAN perturbation theory, at 0 K", "program": "dft", "known_error": "In our tests of r²SCAN on salts of Pb or Bi, without spin–orbit coupling, the static permittivity was typically 17% from the measured one and up to 68% (12 crystals), and no electronic permittivity under 10 was compared with a measurement."}, "notes": ["The indices and the reflectance, at normal incidence, hold well below the gap and above the vibrations, and the polarisability is by Clausius and Mossotti's relation. A single permittivity is a mean over directions, and the single index and the reflectance follow from the mean electronic permittivity. The principal indices are listed lowest first, and the birefringence is their spread.", "Tensors have x along a and y in the plane of a and b, and a Born tensor is that of the atom at its site's listed position, with a row for each direction of the field. An element's sites are numbered in the structure's order.", "The listed frequencies are harmonic, at Γ and transverse, with each degenerate set given once. Stability away from Γ wasn't calculated.", "The remaining notes are on the crystal's structure and ground state.", "The gap in r²SCAN is typically 20 to 30% too narrow, by our tests."], "caution": "Some of these results are doubtful; see the notes after them.", "values": {"static_permittivity": 27.6, "electronic_permittivity": 4.85, "ionic_permittivity": 22.8, "refractive_index": 2.2, "principal_refractive_indices": [2.109, 2.215, 2.28], "birefringence": 0.171, "reflectance_below_the_gap": 0.141, "electronic_polarisability_Å3_per_formula_unit": 8.6, "static_permittivity_tensor": [[25.6, 0, -5.6], [0, 25.8, 0], [-5.6, 0, 31.5]], "electronic_permittivity_tensor": [[4.46, 0, 0.08], [0, 4.91, 0], [0.08, 0, 5.19]], "born_charges_e": [{"site": "Li1", "mean": 1.14, "tensor": [[1.08, 0, 0.02], [0, 1.24, 0], [0.03, 0, 1.09]]}, {"site": "Li2", "mean": 1.16, "tensor": [[1.4, 0, -0.02], [0, 0.98, 0], [-0.1, 0, 1.09]]}, {"site": "Pb", "mean": 4.28, "tensor": [[3.45, 0, 0.06], [0, 4.54, 0], [0.23, 0, 4.84]]}, {"site": "O1", "mean": -2.35, "tensor": [[-2.01, 0.87, -0.69], [0.57, -2.61, 0.92], [-0.51, 0.85, -2.42]]}, {"site": "O2", "mean": -2.11, "tensor": [[-1.96, -0.02, 0.32], [-0.13, -2.08, 0.55], [0.17, 0.42, -2.3]]}], "infrared_active_frequencies_cm-1": [110, 126, 151, 158, 191, 215, 227, 271, 277, 318, 338, 358, 365, 445, 448, 458, 533, 629], "permittivity_that_each_adds": [0.21, 0.01, 8.22, 3.26, 4.87, 2.37, 0.62, 0.36, 0.31, 0.38, 0.04, 0.36, 0.21, 0.42, 0.3, 0.21, 0.52, 0.11], "other_optical_frequencies_cm-1": [80, 148, 152, 201, 221, 232, 298, 312, 328, 356, 386, 414, 435, 497, 516], "highest_polar_longitudinal_frequency_cm-1": 681}, "structure": {"cell": {"a": 5.398, "b": 9.28, "c": 5.464, "beta": 110.57}, "sites": [["Li", "4e", 0, 0.2425, 0.25], ["Li", "4e", 0, 0.9194, 0.25], ["Pb", "4e", 0, 0.5895, 0.25], ["O", "4c", 0.25, 0.25, 0], ["O", "8f", 0.2427, 0.4205, 0.5098]], "relaxed_in": "r²SCAN", "starting_structure": "a calculated one from the Materials Project"}, "ground_state": {"method": "r²SCAN", "program": "dft", "energy_above_hull_meV_per_atom": 0, "magnetic_order": "none"}, "notes_on_the_results": {"notes": ["The k-mesh may be coarse for the vibrations. It wasn't refined further, since a small error in their forces would change the static permittivity by under 4%.", "Of the 22.8 that the ions add to the mean permittivity, 8.22 comes from the vibration at 151 cm⁻¹ (kinetic energy 60% Li and 39% O), 4.87 from that at 191 cm⁻¹ (83% O) and 3.26 from that at 158 cm⁻¹ (93% O). The lowest vibration that adds 0.1 or more is at 110 cm⁻¹ (56% O and 43% Li), and adds 0.21. The polar vibrations' mean frequency, weighted by what each adds and taken over inverse squares, is 177 cm⁻¹.", "The lowest optical vibration's kinetic energy is 73% Pb and 23% Li, and the highest one's 99% O.", "The structure's symmetry forbids piezoelectricity.", "The remaining notes are on the crystal's structure and ground state.", "Learned potentials relaxed some other structures of this formula and put them higher, and DFT didn't calculate them, so one may still be lower."]}, "run_times": {"this_property": ["r²SCAN DFPT Γ-point phonons, permittivity and Born charges with their ground state (12 atoms, 5×5×5 k-mesh, further k-points of its own for the field's response): 98 s on 4 vCPUs (AMD EPYC 9R45)."]}}